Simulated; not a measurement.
{"formula": "BeSiAsP", "space_group": "Cc", "property": "point defect", "of": {"defect": "Al on Be's site"}, "method": {"name": "r²SCAN supercell at one k-point, searched from several starting structures in PBEsol, corrected for its size, and set against HSE06's band edges", "program": "VASP 6.6.1, with our DFT code for the band edges and the permittivity, and pydefect 0.10.1 for the correction", "known_error": "Twenty donors' levels were 0.15 eV from measured ones on average, but the seven deeper than 0.1 eV were 0.4 off and the worst 1.4; formation energies were 0.5 eV off for Schottky and Frenkel pairs, nearly all in halides, and a like calculation of neutral oxygen vacancies was 0.8 eV off."}, "notes": ["Charges from +1 to −1 were calculated, in a supercell of 48 atoms whose images lie 9.8 Å apart. There, at one mean-value k-point, away from Γ, VASP relaxed eight defect structures with PBEsol, and then, with r²SCAN, the best at each charge that the defect held. A relaxation stops, often at its first step in the second functional, once it is predicted to gain under 4 meV more in the first or 8 meV in the second, and that gain is counted. One that runs out of steps may have up to 50 meV left. The size correction (after Kumagai and Oba) uses a static permittivity of 10.1 to 10.5 by axis.", "Only the nearest neighbours are listed, so longer bonds may be left out.", "The remaining notes are on the crystal's structure and ground state.", "The gap in r²SCAN is typically 20 to 30% too narrow, by our tests."], "caution": "Some of these results are doubtful; see the notes after them.", "values": {"host_band_gap_eV": 1.71, "stable_charges": [1, 0], "transition_levels": [{"charges": "+1/0", "above_valence_band_eV": 1.67, "below_conduction_band_eV": 0.04, "kind": "shallow donor"}], "formation_energy_with_fermi_level_at_valence_band_top_eV": {"+1": -0.4, "0": 1.27}, "formation_energy_with_fermi_level_in_mid_gap_eV": 0.45, "growth_for_these_energies": {"favours_the_defect": "most", "chemical_potentials_from_elements_at_0_K_eV": {"Al": -1.0, "Be": -0.69}, "in_equilibrium_with": ["solid BeSiP₂ from the Materials Project", "solid AlAs from the Materials Project", "solid SiAs (structure by analogy)"]}}, "structure": {"cell": {"a": 7.39, "b": 7.39, "c": 6.372, "beta": 125.22}, "sites": [["Be", "4a", 0, 0.133, 0], ["Si", "4a", 0.0134, 0.3807, 0.4999], ["As", "4a", 0.1241, 0.1164, 0.7501], ["P", "4a", 0.1392, 0.3685, 0.2499]], "relaxed_in": "r²SCAN", "starting_structure": "a calculated one from the Open Quantum Materials Database"}, "ground_state": {"method": "r²SCAN", "program": "our DFT code", "energy_above_hull_meV_per_atom": 4, "magnetic_order": "none"}, "notes_on_the_results": {"notes": ["Aligned by the mean electrostatic potential, HSE06's valence-band top lies 0.28 eV below r²SCAN's, and its conduction-band bottom 0.08 eV above r²SCAN's, whose gap is 1.35 eV with the supercell's settings. Unless it is said below, a deep level stays put while those edges move, so its depth changes by that edge's shift.", "The level (+1/0) is shallow: no deeper state of its electron was found by a search that began in PBEsol, and a hydrogen-like model with a calculated band mass of 0.33 free-electron masses binds it by roughly 0.043 eV.", "At a charge of +1, it has 2 P at 2.33 Å and 2 As at 2.39 Å, where Be had 2 P at 2.18 Å and 2 As at 2.25 Å.", "These energies put the crystal 4 meV per atom above its competing phases of other formulas, which is within the functional's error, so it is taken as level with them, which narrows the chemical potentials' range or fixes them.", "At a charge of −1 the extra electrons spread widely from each of the search's usual starting structures that settled in PBEsol, whose conduction band lies too low. So four distorted starting structures were relaxed again at a k-point where that band lies 0.14 eV higher. None gave a settled structure with those electrons localised in the gap. A DX centre isn't ruled out.", "With the Fermi level less than 0.40 eV above the valence-band top its energy is below zero, so it would form until it had pushed the Fermi level back."]}, "run_times": {"this_property": ["Our DFT code, r²SCAN single point (8 atoms, 75 k-points): 9 s on 4 vCPUs (AMD EPYC).", "Our DFT code, HSE06 single point with band energies, 2 runs (8 atoms, 5×5×5 k-mesh): 47 s (bands at 1 k-point) and 58 s (bands at 2 k-points) on 16 vCPUs (AMD EPYC).", "Our DFT code, r²SCAN single point with band energies (8 atoms, 128 k-points, bands at 4 k-points): 12 s on 4 vCPUs (AMD EPYC).", "Our DFT code, r²SCAN DFPT Γ-point phonons, permittivity and Born charges with their ground state (8 atoms, 147 k-points, 686-point k-mesh for the density and further k-points of its own for the field's response): 75 s on 16 vCPUs (AMD EPYC).", "pydefect, finite-size charge corrections, 7 runs: 2 s each on 4 vCPUs, summing to 14 s.", "Its runs, timed or not, include those on the perfect crystal, and any on an element, but not those behind its hull of competing phases."]}}